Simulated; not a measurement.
{"formula": "Ca2PdAu", "space_group": "P2_1/m", "property": "Mössbauer parameters", "of": {"nucleus": "197Au"}, "method": {"name": "r²SCAN", "program": "dft", "known_error": "Those of linear gold(I) were 11 to 38% too small, and those of square-planar gold(III) up to 1.9 mm/s off, most of all where the measured one is near zero."}, "notes": ["Spin–orbit coupling is left out, which can move the gradients at and beside Au. In our tests it moved some heavy elements' by next to nothing, and Bi's in Bi₂Se₃ by over half.", "The line was fitted to shifts from −1.47 to +2.45 mm/s, so one outside that range may be further off."], "caution": "The crystal's structure or ground state is in some doubt; see the notes after the results.", "structure": {"cell": {"a": 5.81, "b": 4.469, "c": 7.952, "beta": 110.15}, "sites": [["Ca", "2e", 0.2162, 0.25, 0.4313], ["Ca", "2e", 0.2228, 0.25, 0.9281], ["Pd", "2e", 0.6531, 0.25, 0.2892], ["Au", "2e", 0.6581, 0.25, 0.7887]], "relaxed_in": "r²SCAN", "starting_structure": "a calculated one from the Alexandria database"}, "values": {"sites": {"Au": {"isomer_shift_mm_per_s": null, "quadrupole_splitting_mm_per_s": 1.78, "Vzz_1e21_V_per_m2": 16.0, "asymmetry": 0.55, "Vzz_axis": "along c"}}}, "ground_state": {"method": "r²SCAN", "program": "dft", "energy_above_hull_meV_per_atom": 0, "magnetic_order": "none"}, "notes_on_the_results": {"notes": ["The parameters are for atoms at rest. Velocities are for the γ ray of 77.3 keV. The splitting has the sign of eQVzz, for the ground level's tabulated quadrupole moment Q of +547 mb (Stone, IAEA, INDC(NDS)-0833, 2021).", "At Au the isomer shift comes out as +6.92 mm/s.", "By Löwdin's projections in the DFT code, Au's d orbitals hold 9.70 electrons, and dxy + dx²−y² − (dxz + dyz)/2 − dz² is −0.01, with z along the axis of Vzz. These counts move charge from anions to cations, so they compare only between sites with like neighbours, and to about 0.03 electron. A positive imbalance makes Vzz more positive, but uneven p orbitals, which aren't counted, often outweigh it.", "The isomer shift is against a source in Pt, from the density at the nucleus by a straight line that is fitted to the measured shifts of 12 sites. It misses those by nearly a fifth of their range, so the shift isn't given as a value.", "The remaining notes are on the crystal's structure and ground state.", "Learned potentials relaxed some other structures of this formula and put them higher, and DFT didn't calculate them, so one may still be lower."]}, "run_times": {"this_property": ["r²SCAN single point with electric field gradients (8 atoms, 1,944 k-points): 3.4 min on 16 vCPUs (Intel Xeon).", "r²SCAN single point with electric field gradients on a coarser k-mesh as a check (8 atoms, 972 k-points): 84 s on 4 vCPUs (Intel Xeon).", "r²SCAN single point (8 atoms, 490 k-points): 13 s on 16 vCPUs (AMD EPYC).", "Together these used 63 vCPU-minutes."]}}